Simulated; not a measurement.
{"fragment": "AlH2Cp", "formula": "AlC5H7", "abbreviations": {"Cp": "cyclopentadienyl, C5H5"}, "face": "CoAl(110)", "about": "Part of a network of reactions for the thermal atomic layer deposition of CoAl on itself. The slab was cut from the crystal at rev-vdW-DF2's lattice (a = 2.839 Å), and is 6.2 Å thick, with its lowest 50% of atoms held and Al and Co outermost. It's the face that NiAl and RhAl have lowest in rev-vdW-DF2, and its surface energy is 5% above that of CoAl's own lowest, (210), at the middle of the film's range of chemical potentials. In rev-vdW-DF2's tests of this slab with Cl, CO and an adatom, a finer k-mesh than the energies' moved an energy of adsorption by up to 0.02 eV (0.8%), a wider cell (where the site was the same) by 0.006 eV (0.3%), and more held layers by 0.04 eV (1.9%), where the percentages are of those energies' mean size. The clean slab has no moment in rev-vdW-DF2, but r²SCAN+rVV10 has a magnetic state that is 41 meV an atom lower, which isn't used.", "method": "Plane-wave PAW DFT. rev-vdW-DF2 made the structures and vibrations, from starts that learned potentials proposed, and r²SCAN+rVV10, optB88-vdW and RPBE are single points on those structures. optB88-vdW is close kin to rev-vdW-DF2, so their agreement shows little, and RPBE has no dispersion, so it binds large fragments too weakly. A star marks what is adsorbed. Each fragment is alone in its cell on a clean face, where a film that grows is crowded and rough. Energies are electronic, with no zero-point energy unless they say so. The slab is Al32Co32, with its lowest 32 atoms held, in a cell of 0.91 nm² by 22.5 Å, with a dipole correction. Its k-mesh is 2×2 shifted for structures and 3×3 shifted for energies, which are extrapolated from a Gaussian smearing of 0.2 eV. Each energy had a search for lower electronic states. rev-vdW-DF2's also tested for a magnet, and the other methods have spin only where it found one. Free molecules and solids were relaxed in rev-vdW-DF2 too, in cells and meshes of their own, and each method has one cutoff for them and the slab. Atoms count as bonded within 1.22 times the sum of their covalent radii plus 0.1 Å, and hollows of different stacking aren't told apart. Wavenumbers are with the slab held still, so by the reduced mass the stretch of a bond to one of its atoms is too low, by up to about half where that atom is much the lighter.", "search": "The learned potential PET-MAD relaxed 112 starts, which were made by docking it at random sites. It then tried 96 changes to the lowest. Another learned potential relaxed 144 more starts. DFT relaxed 2 of the proposed structures.", "known_errors": ["Against 9 binding energies of H, O and small molecules on Ru, Rh and Ir, derived from measurements, the mean absolute error was 0.33 eV (29% of the mean size) in rev-vdW-DF2, 0.49 (43%) in r²SCAN+rVV10, 0.33 (29%) in optB88-vdW and 0.29 (25%) in RPBE. In rev-vdW-DF2, all of them were too strong. RPBE's error is mostly that of NH₃ and two alkanes, which it binds too weakly or not at all. In rev-vdW-DF2, 7 differences between them of over 0.2 eV (0.61 on average) were 25% off, and 100% had the right sign. So rev-vdW-DF2 missed our pass mark (0.2 eV and 25%, with differences under 50% off and 85% right in sign). Trends between faces are barely tested. No measured case had a halogen, a precursor or a large ligand, or was on Mo or a compound.", "In all 26 whole reactions that were checked against tabulated enthalpies (of metal halides, carbonyls and RuO₄), all four methods put the way from the gaseous precursor to the film too far uphill, by a mean 1.6 to 1.9 eV a molecule (47% to 57% of the mean size). Their spread doesn't show this error, and how it's shared among the steps is unknown.", "A random 75 early fragments were searched again, about three times as hard and from another seed. In rev-vdW-DF2 that found a state over 0.1 eV lower (3% of a mean formation energy) in 6 of them, by at most 0.8 eV. The larger ones among them had had about 50 to 65 starts on PET-MAD, where later ones have 112."], "first_starts_that_became_something_else_on_PET-MAD": {"Al(Cp)* + 2 H*": 51, "AlH(Cp)* + H*": 15, "AlH(CpH)*": 1, "AlH* + (Cp)* + H*": 1, "others": 2}, "adsorption_energy_eV": {"reaction": "AlH2Cp(g) → AlH2(Cp)*", "rev-vdW-DF2": -3.89, "r²SCAN+rVV10": -4.54, "optB88-vdW": -3.57, "RPBE": -2.29, "range": "2.25 eV, 63% of their mean size (0.97 eV without RPBE)", "signs": "agree"}, "formation_energy_eV": {"reaction": "Al(solid) + 5 CH4(g) → AlH2(Cp)* + 6.5 H2(g)", "rev-vdW-DF2": 2.69, "r²SCAN+rVV10": 2.87, "optB88-vdW": 2.83, "RPBE": 4.87, "range": "2.18 eV, 66% of their mean size (0.18 eV without RPBE)", "signs": "agree"}, "desorption": {"about": "Whole, by detailed balance with an ideal gas, assuming that every collision sticks with no barrier, on 15 sites a nm². It may react sooner. The adsorbate's atoms vibrate harmonically on a rigid slab, with imaginary modes and those under 50 cm⁻¹ raised to that, which understates the entropy of what is loosely bound.", "°C": [200, 300, 400], "rev-vdW-DF2_zero_point_change_on_adsorbing_eV": -0.01, "free_energy_of_adsorption_at_10_Pa_eV": {"rev-vdW-DF2": [-2.43, -2.12, -1.81], "r²SCAN+rVV10": [-3.08, -2.77, -2.46], "optB88-vdW": [-2.11, -1.8, -1.5], "RPBE": [-0.83, -0.52, -0.22]}, "log10_rate_constant_per_s": {"rev-vdW-DF2": [-21.9, -14.7, -9.7], "r²SCAN+rVV10": [-28.9, -20.5, -14.6], "optB88-vdW": [-18.6, -12.0, -7.4], "RPBE": [-4.9, -0.7, 2.2], "range": [24.0, 19.8, 16.8], "range_without_RPBE": [10.3, 8.5, 7.2]}}, "in_rev-vdW-DF2": {"bonded": "Al to 2 Al and 2 Co; C to 1 Al and 1 Co (×2); C to 1 Co (×2); C to 1 Al; H to 1 Co", "bonds_to_the_slab_Å": {"Al1–Co(s)": [2.41, 2.47], "Al1–Al(s)": [2.57, 2.93], "C2–Co(s)": [2.08], "C2–Al(s)": [2.48], "C4–Co(s)": [2.07], "C6–Al(s)": [2.25], "C8–Co(s)": [2.06], "C10–Co(s)": [2.09], "C10–Al(s)": [2.46], "H13–Co(s)": [1.54]}, "own_bonds_Å": {"C2–C4": 1.45, "Al1–C6": 2.19, "C4–C6": 1.52, "C6–C8": 1.52, "C2–C10": 1.5, "C8–C10": 1.45, "Al1–H12": 1.59, "Al1–H13": 1.97}, "bader_charge_e": -0.6, "bader_charges_e": {"Al1": 1.95, "C2": -0.25, "C4": -0.2, "C6": -0.7, "C8": -0.19, "C10": -0.26}, "work_function_eV": {"clean": 5.0, "with_it": 4.41}, "d_band_centre_of_the_bonded_atoms_when_clean_eV": -0.72, "largest_move_of_a_slab_atom_Å": 0.15, "wavenumbers_cm-1": "139 146 161 232 237 294 314 319 356 380 464 504 561 598 696 723 734 834 840 852 910 916 939 953 969 1027 1031 1144 1205 1242 1289 1312 1726 1842 2871 3026 3031 3039 3045", "poses_and_their_eV_above_it_on_the_structures_mesh": [["Al to 2 Al and 2 Co; C to 1 Al and 1 Co (×2); C to 1 Co (×2); C to 1 Al; H to 1 Co", 0.0], ["Al to 2 Al and 2 Co; C to 1 Co; C to 1 Al; C to 1 Al and 2 Co; H to 1 Co (×2)", 0.61]], "structure_Å": "Al1 0.00 0.00 1.78; C2 -4.12 1.84 1.80; H3 -5.09 1.83 2.31; C4 -3.23 0.70 1.86; H5 -3.56 -0.22 2.36; C6 -1.82 1.18 2.13; H7 -1.57 1.00 3.19; C8 -1.90 2.67 1.87; H9 -1.17 3.32 2.38; C10 -3.28 3.08 1.81; H11 -3.64 3.98 2.31; H12 0.55 -0.33 3.24; H13 -1.17 -1.53 1.33; Al(s) 1.81 -1.38 -0.05; Al(s) -1.48 0.96 -0.08; Co(s) -0.66 -1.43 -0.12; Co(s) 0.99 0.94 -0.20; Al(s) -4.83 3.28 -0.09; Co(s) -3.95 0.94 -0.07; Co(s) -2.35 3.25 -0.06"}, "notes_on_the_results": {"doubts": ["It has a ring that lies on the slab, and holds its Al by only one carbon, so it's well on the way to splitting."]}, "run_times": ["a search for a fragment's poses with the learned potential PET-MAD (77 atoms): 805 s on 16 vCPUs (AMD EPYC).", "relaxations with a learned potential, and not DFT (77 atoms): 22 s on one shared H100.", "rev-vdW-DF2 relaxation of a slab, 3 runs (64 to 77 atoms): 17 to 81 s each on 16 vCPUs (AMD EPYC).", "rev-vdW-DF2 single point on a slab, with a search for lower electronic states, 3 runs (64 to 77 atoms): 11 to 363 s each on 16 vCPUs (AMD EPYC).", "r²SCAN+rVV10 single point on a slab, with a search for lower electronic states, 2 runs (64 to 77 atoms): 62 to 144 s each on 16 vCPUs (AMD EPYC).", "optB88-vdW single point on a slab, with a search for lower electronic states, 2 runs (64 to 77 atoms): 23 to 62 s each on 16 vCPUs (AMD EPYC).", "RPBE single point on a slab, with a search for lower electronic states, 2 runs (64 to 77 atoms): 15 to 35 s each on 16 vCPUs (AMD EPYC).", "rev-vdW-DF2 force constants of an adsorbate by finite differences in the DFT code, 3 runs (77 atoms): 275 to 312 s each on 16 vCPUs (AMD EPYC)."]}